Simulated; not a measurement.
{"formula": "CsTmCdTe3", "space_group": "Cmcm", "property": "the band gap in LAK, TASK, mTASK or HLE17, semilocal stand-ins for a hybrid", "method": {"name": "a meta-GGA made for gaps, starting from the crystal as relaxed in r²SCAN+rVV10", "program": "VASP 6.6.1", "settings": {"functional": "LAK"}, "run_in": "LAK", "in_general": "Each meta-GGA is self-consistent on the ground state's structure and magnetic order, without spin–orbit coupling. Against measured gaps, our mean signed errors for s–p semiconductors and for insulators over 4.5 eV were: TASK +0.1 and −0.5 eV, mTASK +0.4 and +0.5, LAK −0.2 and −2.4, HLE17 −0.3 and −1.7, and r²SCAN −0.6 and −2.5. All were low for oxides with empty d shells, and TASK averaged −0.7 in oxides and fluorides. VASP gives the levels, and our own scripts find the band edges. Any check in GPAW calls Libxc through a wrapper of our own for LAK and HLE17, and makes some of its PAW files afresh.", "caveats": ["Our PAW files hold the 4f electrons of Tm in the core, as those of a trivalent ion, so its 4f moments and levels are left out unless a method treats that shell by name."]}, "values": {"band_gap_in_LAK_in_eV": 1.94, "excess_of_the_least_direct_gap_over_the_band_gap_in_LAK_in_eV": 0.07}, "structure": {"cell": {"a": 4.453, "b": 16.736, "c": 11.683}, "sites": [["Cs", "4c", 0, 0.2509, 0.25], ["Tm", "4a", 0, 0, 0], ["Cd", "4c", 0, 0.5418, 0.25], ["Te", "4c", 0, 0.9363, 0.25], ["Te", "8f", 0, 0.3766, 0.5427]], "relaxed_in": "r²SCAN+rVV10", "starting_structure": "a measured one from the Crystallography Open Database"}, "notes_on_the_results": {"notes": ["Band gap in LAK, by VASP, on the structure that r²SCAN+rVV10 gave: 1.94 eV, indirect, from Γ to the zone-boundary point k = (0, 1, 0). The least direct gap is 2.01 eV, at Γ. Here k is in the reciprocal axes of the conventional cell.", "Band gap in r²SCAN+rVV10 itself, by our DFT code in the ground state: 1.84 eV, indirect, from Γ to the zone-boundary point k = (0, 1, 0)."]}, "run_times": {"this_calculation": ["VASP, LAK ground state and band-edge search (12 atoms, 24 k-points): 4.2 min on 16 vCPUs (Intel Xeon)."]}}